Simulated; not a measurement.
{"formula": "La2ScTiO6", "space_group": "P2_1/c", "property": "phonon spectrum", "method": {"name": "harmonic phonons by finite displacements in r²SCAN+U", "program": "The DFT code for the forces and phonopy 4.13 for the interpolation, with our own scripts for the force constants and sums", "known_error": "In our tests of r²SCAN on magnetic insulators, mostly with a U, the highest optical frequency at Γ, without any longitudinal shift, was typically 1% from the measured one and at worst 35% (17 crystals), and the entropy, which lacks the spins' part, up to 22% too low (4)."}, "notes": ["The force constants are from frozen waves at 8 distinct wavevectors, on a superlattice that is at least 11 Å across.", "The LO–TO splitting is from Born charges and ε∞ found by perturbation theory with PBEsol+U, on the crystal as relaxed in PBEsol+U, with a U of 4 eV on Ti, so the longitudinal modes and the highest frequency are less sure than the rest.", "The sums over the modes are given whether or not the crystal survives to each temperature, and leave out anharmonicity, thermal expansion and the spins' part.", "An instability between the calculated wavevectors could be missed, as could a weak one to a uniform strain.", "The Debye temperature is that of a Debye spectrum with the same mean frequency, and can lie far from the usual one, which rests on the sound waves.", "The dispersion's lines are in the reciprocal axes of the conventional cell, and run from Γ up to the wave that doubles the primitive cell. A point with * is interpolated, which is least sure for the lowest branches, and can make a real mode imaginary. At ζ = 0 the longitudinal modes have their shift for that direction.", "Wavevectors q are in the reciprocal axes of the conventional cell.", "The remaining notes are on the crystal's structure and ground state.", "r²SCAN+U can choose the wrong magnetic order, or give one to a crystal that really has none.", "A U can give moments to a compound with one d electron that really has none, as it does the metal SrVO₃, and VO₂, whose ions really pair."], "caution": "The crystal's structure or ground state is in some doubt; see the notes after the results.", "structure": {"cell": {"a": 5.665, "b": 5.725, "c": 9.752, "beta": 124.97}, "sites": [["La", "4e", 0.2623, 0.0487, 0.7521], ["Sc", "2a", 0, 0, 0], ["Ti", "2d", 0.5, 0, 0.5], ["O", "4e", 0.162, 0.0199, 0.2539], ["O", "4e", 0.2524, 0.7006, 0.045], ["O", "4e", 0.3456, 0.2062, 0.0509]], "relaxed_in": "r²SCAN+U (U = 1.4 eV on Ti)", "starting_structure": "a calculated one from the Alexandria database"}, "values": {"has_imaginary_modes": false, "highest_frequency_cm-1": 672, "optical_frequencies_at_gamma_cm-1": [89, 97, 101, 111, 111, 121, 129, 142, 149, 150, 166, 167, 173, 177, 187, 192, 203, 221, 241, 253, 267, 267, 280, 289, 292, 296, 298, 313, 317, 317, 324, 326, 327, 330, 351, 354, 358, 372, 377, 394, 404, 417, 424, 430, 459, 466, 467, 470, 474, 481, 490, 498, 511, 521, 615, 640, 672], "frequencies_at_zone_boundary_cm-1": {"q = (0, 1/2, 1/2)": [53, 53, 85, 85, 85, 85, 99, 99, 115, 115, 132, 132, 178, 178, 197, 197, 199, 199, 204, 204, 254, 254, 256, 256, 270, 270, 291, 291, 297, 297, 307, 307, 316, 316, 338, 338, 343, 343, 348, 348, 359, 359, 384, 384, 419, 419, 472, 472, 475, 475, 483, 483, 491, 491, 492, 492, 649, 649, 654, 654], "q = (0, 0, 1/2)": [66, 66, 74, 74, 105, 105, 108, 108, 118, 118, 129, 129, 166, 166, 168, 168, 188, 188, 216, 216, 227, 227, 269, 269, 282, 282, 285, 285, 298, 298, 310, 310, 315, 315, 332, 332, 341, 341, 357, 357, 398, 398, 409, 409, 424, 424, 452, 452, 468, 468, 477, 477, 488, 488, 498, 498, 635, 635, 661, 661], "q = (1/2, 1/2, 1/2)": [72, 72, 78, 78, 98, 98, 102, 102, 108, 108, 148, 148, 171, 171, 187, 187, 190, 190, 230, 230, 239, 239, 248, 248, 259, 259, 264, 264, 293, 293, 303, 303, 327, 327, 327, 327, 338, 338, 345, 345, 399, 399, 411, 411, 414, 414, 462, 462, 477, 477, 481, 481, 497, 497, 525, 525, 611, 611, 652, 652], "q = (1/2, 1/2, 0)": [72, 72, 84, 84, 95, 95, 98, 98, 118, 118, 127, 127, 180, 180, 202, 202, 204, 204, 212, 212, 222, 222, 238, 238, 267, 267, 285, 285, 291, 291, 300, 300, 328, 328, 333, 333, 335, 335, 366, 366, 370, 370, 383, 383, 413, 413, 468, 468, 480, 480, 487, 487, 502, 502, 509, 509, 633, 633, 647, 647], "q = (0, 1/2, 0)": [79, 79, 82, 82, 97, 97, 103, 103, 113, 113, 123, 123, 173, 173, 196, 196, 206, 206, 206, 206, 232, 232, 253, 253, 273, 273, 282, 282, 296, 296, 311, 311, 326, 326, 341, 341, 345, 345, 365, 365, 371, 371, 378, 378, 419, 419, 462, 462, 474, 474, 488, 488, 495, 495, 499, 499, 632, 632, 655, 655], "q = (1/2, 0, 0)": [80, 82, 88, 90, 93, 98, 99, 107, 110, 111, 118, 123, 157, 173, 178, 189, 200, 209, 212, 225, 233, 239, 244, 246, 261, 277, 277, 287, 291, 301, 307, 312, 317, 319, 329, 330, 333, 343, 346, 365, 375, 380, 382, 383, 393, 418, 453, 459, 472, 479, 486, 490, 500, 503, 504, 510, 649, 657, 657, 658], "q = (1/2, 0, 1/2)": [81, 81, 85, 85, 90, 90, 108, 108, 114, 114, 136, 136, 161, 161, 175, 175, 212, 212, 220, 220, 231, 231, 245, 245, 256, 256, 290, 290, 303, 303, 305, 305, 317, 317, 332, 332, 340, 340, 362, 362, 374, 374, 389, 389, 415, 415, 456, 456, 475, 475, 489, 489, 501, 501, 508, 508, 642, 642, 658, 658]}, "dispersion_cm-1": {"(ζ, 0, 0)": {"ζ = 0": [0, 0, 0, 89, 97, 101, 111, 112, 121, 129, 142, 149, 155, 167, 173, 177, 186, 192, 201, 203, 221, 241, 254, 267, 267, 280, 289, 292, 296, 301, 313, 317, 323, 324, 327, 330, 351, 354, 355, 362, 377, 394, 404, 417, 424, 429, 459, 462, 466, 470, 473, 474, 481, 490, 500, 521, 615, 640, 644, 672], "ζ = 1/4*": [54, 55, 83, 89, 97, 102, 103, 110, 115, 124, 124, 134, 165, 171, 177, 182, 194, 199, 201, 206, 220, 234, 246, 255, 271, 280, 284, 294, 298, 302, 311, 314, 319, 322, 335, 335, 343, 347, 351, 358, 364, 386, 396, 399, 409, 421, 456, 462, 471, 476, 480, 488, 490, 498, 499, 506, 639, 646, 647, 668], "ζ = 1/2": [80, 82, 88, 90, 93, 98, 99, 107, 110, 111, 118, 123, 157, 173, 178, 189, 200, 209, 212, 225, 233, 239, 244, 246, 261, 277, 277, 287, 291, 301, 307, 312, 317, 319, 329, 330, 333, 343, 346, 365, 375, 380, 382, 383, 393, 418, 453, 459, 472, 479, 486, 490, 500, 503, 504, 510, 649, 657, 657, 658]}, "(0, ζ, 0)": {"ζ = 0": [0, 0, 0, 89, 97, 101, 111, 113, 121, 129, 142, 149, 150, 166, 171, 177, 187, 192, 203, 204, 222, 248, 253, 267, 268, 280, 289, 296, 298, 299, 314, 317, 324, 325, 326, 327, 351, 354, 358, 372, 377, 394, 404, 405, 424, 430, 435, 459, 467, 470, 471, 474, 489, 498, 511, 520, 615, 624, 640, 672], "ζ = 1/4*": [44, 54, 66, 91, 94, 103, 107, 107, 121, 124, 125, 131, 155, 181, 181, 186, 190, 198, 207, 219, 223, 230, 252, 253, 270, 279, 289, 292, 294, 302, 319, 320, 321, 326, 331, 333, 340, 352, 359, 364, 371, 386, 391, 400, 421, 439, 444, 448, 469, 472, 478, 488, 489, 495, 506, 513, 626, 631, 638, 668], "ζ = 1/2": [79, 79, 82, 82, 97, 97, 103, 103, 113, 113, 123, 123, 173, 173, 196, 196, 206, 206, 206, 206, 232, 232, 253, 253, 273, 273, 282, 282, 296, 296, 311, 311, 326, 326, 341, 341, 345, 345, 365, 365, 371, 371, 378, 378, 419, 419, 462, 462, 474, 474, 488, 488, 495, 495, 499, 499, 632, 632, 655, 655]}, "(0, 0, ζ)": {"ζ = 0": [0, 0, 0, 89, 97, 101, 111, 112, 121, 129, 142, 149, 166, 167, 173, 177, 178, 192, 202, 203, 221, 241, 254, 267, 267, 280, 289, 292, 297, 302, 313, 317, 324, 325, 327, 330, 351, 354, 354, 372, 376, 394, 404, 417, 424, 428, 445, 459, 466, 469, 470, 474, 481, 490, 509, 521, 615, 635, 640, 672], "ζ = 1/4*": [37, 39, 61, 90, 91, 98, 110, 114, 118, 126, 137, 141, 166, 167, 170, 175, 182, 190, 205, 211, 230, 238, 252, 269, 275, 277, 289, 290, 295, 303, 312, 313, 318, 324, 327, 335, 342, 352, 356, 365, 377, 404, 404, 414, 418, 438, 447, 456, 461, 471, 472, 474, 482, 491, 506, 510, 624, 636, 647, 669], "ζ = 1/2": [66, 66, 74, 74, 105, 105, 108, 108, 118, 118, 129, 129, 166, 166, 168, 168, 188, 188, 216, 216, 227, 227, 269, 269, 282, 282, 285, 285, 298, 298, 310, 310, 315, 315, 332, 332, 341, 341, 357, 357, 398, 398, 409, 409, 424, 424, 452, 452, 468, 468, 477, 477, 488, 488, 498, 498, 635, 635, 661, 661]}}, "density_of_states": {"bin_width_cm-1": 40, "percent_of_modes": [0, 4, 12, 4, 8, 8, 7, 11, 10, 8, 4, 7, 10, 0, 0, 2, 4]}, "mean_frequency_cm-1": 309, "mean_frequency_by_element_cm-1": {"La": 125, "Sc": 302, "Ti": 300, "O": 372}, "debye_temperature_of_the_mean_frequency_K": 592, "widest_gap_cm-1": 86, "branch_groups": [{"branches": 56, "range_cm-1": [0, 525], "kinetic_energy_percent": {"O": 58, "La": 21, "Sc": 10, "Ti": 11}}, {"branches": 4, "range_cm-1": [611, 672], "kinetic_energy_percent": {"O": 93}}], "zero_point_energy_meV_per_atom": 57.4, "vibrational_free_energy_meV_per_atom": {"50 K": 57, "100 K": 55, "200 K": 45, "298 K": 27, "600 K": -67, "1000 K": -249}, "vibrational_entropy_J_per_K_mol_atoms": {"50 K": 1.5, "100 K": 5.4, "200 K": 14.2, "298 K": 21.6, "600 K": 37.2, "1000 K": 49.5}, "isochoric_heat_capacity_J_per_K_mol_atoms": {"50 K": 3.3, "100 K": 8.7, "200 K": 16.7, "298 K": 20.3, "600 K": 23.6, "1000 K": 24.4}, "isochoric_specific_heat_at_298_K_J_per_g_K": 0.435, "mean_on_site_force_constant_N_per_m": {"La": 173, "Sc": 270, "Ti": 287, "O": 150}, "rms_displacement_along_one_axis_at_298_K_Å": {"La": 0.077, "Sc": 0.064, "Ti": 0.062, "O": 0.087}, "rms_displacement_along_one_axis_at_0_K_Å": {"La": 0.034, "Sc": 0.039, "Ti": 0.038, "O": 0.059}, "rms_displacement_by_axis_at_298_K_Å": {"La": {"a": 0.075, "b": 0.08, "c": 0.077}, "Sc": {"a": 0.062, "b": 0.067, "c": 0.064}, "Ti": {"a": 0.06, "b": 0.064, "c": 0.062}, "O": {"a": 0.082, "b": 0.091, "c": 0.087}}}, "ground_state": {"method": "r²SCAN+U", "program": "dft", "energy_above_hull_meV_per_atom": 3, "magnetic_order": "ferromagnetic", "kind_of_order_is_decided_in_this_method": false}, "notes_on_the_results": {"notes": ["The optical frequencies at Γ are without the shift of the longitudinal modes, which takes none above the highest.", "The zone's boundary is listed only where a wave doubles the cell. The softest mode there has 73% of its kinetic energy on La and 21% on O. O moves furthest.", "The forces are those of its calculated ferromagnetic order at 0 K.", "The remaining notes are on the crystal's structure and ground state.", "The magnetic order is undecided, since the lowest states are too close to rank with confidence.", "The gap depends on the order: in r²SCAN+U and on the same k-points, another state, with opposed spins and no net moment, has a gap that is 0.15 eV wider."]}, "run_times": {"this_property": ["r²SCAN+U single point, 145 runs (spin-polarised): from 20 s (20 atoms, 96 k-points) to 5.0 min (40 atoms, 48 k-points) on 16 vCPUs, summing to 3.7 h.", "PBEsol+U single point, 4 runs (20 atoms, spin-polarised): from 11 s (24 k-points, light settings) to 27 s (36 k-points) on 4 vCPUs (Intel Xeon), summing to 75 s.", "PBEsol+U single point (20 atoms, 150 k-points, spin-polarised): 18 s on 16 vCPUs (AMD EPYC).", "PBEsol+U search for the lowest filling of the orbitals, 2 runs (20 atoms, 12 k-points, spin-polarised, light settings): 10 to 80 s each on 4 vCPUs (Intel Xeon).", "PBEsol+U relaxation (20 atoms, 36 k-points, spin-polarised, 7 steps): 22 s on 16 vCPUs (AMD EPYC).", "PBEsol+U single point with band energies, 3 runs (20 atoms, 150 k-points, spin-polarised): from 15 s (bands at 15 k-points) to 22 s (bands at 97 k-points) on 16 vCPUs (AMD EPYC), summing to 57 s.", "PBEsol+U DFPT permittivity and Born charges with their ground state (20 atoms, 60 k-points, further k-points of its own for the field's response, spin-polarised): 1.9 min on 16 vCPUs (AMD EPYC).", "phonopy, phonon spectrum and thermal properties from given force constants (20 atoms): 13 s on 4 vCPUs (Intel Xeon).", "phonopy, phonon density of states from given force constants (20 atoms): 4 s on 4 vCPUs (Intel Xeon).", "phonopy, phonon dispersion from given force constants (20 atoms): 3 s on 4 vCPUs (Intel Xeon).", "Together these used 60 vCPU-hours."]}}